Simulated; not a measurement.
{"formula": "ScB2", "space_group": "P6/mmm", "property": "the elastic constants, and the bulk, shear and Young's moduli", "method": {"name": "small strains, starting from the crystal as relaxed in MS2", "program": "VASP 6.6.1", "run_in": "MS2", "as_run": ["VASP strained the relaxed crystal, in MS2."], "in_general": "The cell is strained slightly along each independent direction, its atoms are relaxed, and the elastic constants are read from the stresses, in the ground state's own method and magnetic order. The moduli are Hill's means for a dense polycrystal at 0 K. They say how a perfect crystal gives at first, and nothing of when it yields or breaks. Our DFT code, VASP or ABINIT gives the forces and stresses, and our own scripts fit the constants to them. Outside our DFT code they also relax the atoms, and they correct VASP's stress for its cutoff."}, "notes": ["VASP strained the relaxed crystal, in MS2."], "structure": {"cell": {"a": 3.127, "c": 3.527}, "sites": [["Sc", "1a", 0, 0, 0], ["B", "2d", "1/3", "2/3", 0.5]], "relaxed_in": "MS2", "starting_structure": "a measured one from the Crystallography Open Database"}, "values": {"bulk_modulus_in_GPa": 200, "shear_modulus_in_GPa": 211, "Young's_modulus_in_GPa": 468}, "notes_on_the_results": {"notes": ["Elastic constants in GPa (atoms relaxed under strains of about 2%, x along a and y in the plane of a and b): C₁₁ = 537, C₁₂ = 49.3, C₁₃ = 63.8, C₃₃ = 391, C₄₄ = 195.", "A polycrystal, by Hill's mean: bulk modulus 200 GPa, shear modulus 211 GPa, Young's modulus 468 GPa, Poisson's ratio 0.11."]}, "run_times": {"this_calculation": ["The learned potential PET-OMat, finite-difference Hessian to precondition DFT's relaxation, 4 runs (3 atoms): 1 to 11 s each on 4 vCPUs (AMD EPYC), summing to 24 s.", "VASP, MS2 relaxation in a fixed cell for the elastic constants, 4 runs (3 atoms, 12,096 k-points): from 45 s (1 step) to 12 min (3 steps) on 16 vCPUs (AMD EPYC), summing to 22 min.", "Together these used 6.0 vCPU-hours."]}}